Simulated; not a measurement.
{"what": "The least recoil energy that knocks GeH off a surface, as in sputtering and in the ion step of plasma atomic layer etching", "surface": "Si₀.₅Ge₀.₅(100), with OH on each dimer's Si and H on its Ge, on alternate sides of the row", "kick": "It's given to the group GeH, led by its Ge, along the outward normal.", "series": "Other records change the material, its ending, the modifier, its coverage, the kicked atoms or the angle.", "method": "Born–Oppenheimer molecular dynamics in plane-wave PAW DFT, with r²SCAN in VASP, a cutoff of 400 eV and no dipole correction. It has a shifted 2×2 mesh, Gaussian smearing of 0.08 eV, whose free energy it follows, and the PAW files Ge, H, O and Si.", "search": "The kicked atoms are given one common velocity, and the rest start still, at 0 K. Velocity Verlet moves them on VASP's forces, with no thermostat and a time step that keeps each move under about 0.1 Å. As bonds stretch, the electrons are solved again from spin-polarised starts, and a lower state is taken. A trial near the threshold then goes back to about where that state became the lower. The energy that it still gains is added to the outward motion of the kicked atoms and their ligands. A trial ends once the leading atom has turned back, or has come clear, with whatever it carries, by 2.5 Å more than the covalent radii's sum and at least 4 Å, or by 0.8 Å less once it's over the whole slab and pulled by under 0.2 eV/Å. One that does neither in 1.6 ps or 700 steps, or that nears the slab's next image, counts as not leaving. One that is clear counts as leaving if it has energy to spare. That is its kinetic energy along the normal, less the binding that remains and the numerical drift of the total energy, of which a hot molecule, or one with atoms that weren't kicked, is charged only its rise's share. The binding comes from the slab and the fragment calculated apart, each neutral and as it stands. Kicks are tried until one that takes it off and one that doesn't lie within 6%. That assumes that a stronger kick never does less, which can fail where the atom runs into others or can take them with it. Where that seemed likely, a weaker kick was tried too.", "limits": "This is one site and one direction, and counts only the first flight. What leaves is taken to be neutral, and the electrons stay in their lowest state that was found. Their total spin is free to change, which a real flight may be too quick for, and would then cost more. There are no vibrations, which would spread the threshold, and no spin–orbit coupling, which would lower it for a heavy open-shell atom. It isn't the ion energy at which sputtering begins, since an ion passes on only part of its energy, and that has to be turned outwards.", "check_against_measurements": "Three thresholds in r²SCAN were checked against electron-beam damage. A threshold's largest part is the energy to free an atom, which was checked by 24 elements' cohesive energies, without zero-point or spin–orbit terms. In r²SCAN those are a mean of 0.36 eV (6%) off, and the differences between elements 0.51 eV (25%), of which 94% have the right sign. The three thresholds meet the marks that were set beforehand, and those differences miss theirs, of 20%. Neither check has a surface of this sort, so it's unchecked.", "slab": "Ge₂₈H₂₄O₄Si₂₈, over 122 Å². The slab was cut from the bulk crystal, with 7 atomic layers and an H-capped back. The lowest 2 layers and their H are held. The best arrangements from annealing with the learned potential PET-MAD-S were at most 0.01 eV lower in DFT. The alloy is one random arrangement, with each layer half Ge and every dimer Si–Ge, whereas Ge gathers at a real face. Its lattice is r²SCAN+rVV10's, from our DFT code. Its free atoms were relaxed in r²SCAN in VASP, to a largest force of 0.02 eV/Å.", "threshold_in_r²SCAN": {"eV": 7.95, "between_eV": [7.74, 8.166], "found": "as the middle of those two kicks, to within 2.7%", "the_Ge_leaves_just_above_it_as": "Ge"}, "the_kicked_atoms": {"about": "In r²SCAN, before the kick. Bonds are judged by distance, up to 1.25 times the covalent radii's sum, but none is counted between a compound's cations, and only one for an H on a non-metal. Bader's charges scatter by about 0.1 e between like atoms, and divide a bond between the host's own atoms unreliably.", "kicked_mass_Da": 73.6, "depth_of_the_Ge_under_the_highest_atom_Å": 2.12, "bonds_to_the_rest_Å": {"Ge–Ge": [2.45], "Ge–Si": [2.41, 2.46]}, "bonds_within_the_group_Å": {"Ge–H": [1.55]}, "Bader_charges_e": {"the_kicked_Ge": 0.09, "the_whole_group": -0.2, "mean_of_the_atoms_that_hold_it": {"Ge": -0.12, "Si": 0.57}}, "the_slab's_gap_on_these_k_points_eV": 1.52}, "frozen_removal_energy": {"about": "The energy to take the kicked atoms far away with every atom frozen, theirs and the slab's, as single points on the r²SCAN structure. The slab and the free atoms are each neutral, and each the lowest that a few starting spins led to. The other methods start from r²SCAN's electronic states, and only rVV10 has long-range dispersion. Nothing relaxes, so it's more than a desorption energy.", "eV": {"r²SCAN": 6.07, "r²SCAN+rVV10": 6.26, "PBEsol": 6.01, "RPBE": 5.13, "HSE06": 6.17}, "the_methods": "agree that it costs energy", "spread_eV": 1.13, "spread_%_of_r²SCAN's": 18.6, "moments_in_r²SCAN_μB": {"free GeH": 1, "the slab that is left": 1.0}}, "trials_in_r²SCAN": [{"kick_eV": 7.74, "outcome": "the Ge turned back", "after_fs": 213, "steps_calculated": 194, "highest_rise_of_the_group's_centre_Å": 3.16, "gained_by_changes_of_spin_state_eV": 0.07, "drift_of_the_total_energy_%_of_the_kick": -0.8}, {"kick_eV": 8.166, "outcome": "Ge leaves", "kicked_atoms_that_the_Ge_left_behind": ["H"], "after_fs": 198, "steps_calculated": 162, "highest_rise_of_the_group's_centre_Å": 4.22, "kinetic_energy_along_the_normal_eV": 0.58, "binding_that_remains_eV": 0.11, "spare_eV": 0.41, "gained_by_changes_of_spin_state_eV": 0.03, "drift_of_the_total_energy_%_of_the_kick": 0.8}, {"kick_eV": 8.799, "outcome": "Ge leaves", "kicked_atoms_that_the_Ge_left_behind": ["H"], "after_fs": 157, "steps_calculated": 122, "highest_rise_of_the_group's_centre_Å": 4.16, "kinetic_energy_along_the_normal_eV": 1.28, "binding_that_remains_eV": 0.14, "spare_eV": 1.12, "gained_by_changes_of_spin_state_eV": 0.32, "drift_of_the_total_energy_%_of_the_kick": 0.2}], "the_slowest_flight_that_left": {"about": "In r²SCAN, after the kick of 8.166 eV. The rise, the kinetic energy and the pull are along the normal, for the centre of mass of the kicked atoms with any ligands that hung on them, less any that have broken away. Their moment is that within the PAW spheres, which hold only part of it.", "columns": ["fs", "rise_Å", "kinetic_energy_eV", "the_cell's_potential_energy_eV", "pull_back_eV_per_Å", "moment_μB"], "rows": [[11.8, 0.53, 7.22, 0.92, 3.19, 0.0], [23.8, 1.02, 5.36, 2.6, 4.19, 0.0], [38.8, 1.52, 3.33, 4.22, 3.64, 0.0], [57.32, 2.0, 2.01, 4.49, 1.96, 0.0], [82.86, 2.52, 1.21, 5.85, 0.69, 0.58], [112.17, 3.02, 1.07, 5.76, 0.89, 0.68], [144.74, 3.51, 0.77, 5.99, 0.31, 0.74], [182.16, 4.02, 0.62, 6.38, -0.89, 0.76]], "hardest_pull_eV_per_Å": 4.2, "at_a_rise_of_Å": 1.13, "as_Ge_comes_clear": {"angle_from_the_normal_deg": 31, "kinetic_energy_of_its_sideways_motion_eV": 0.21, "kinetic_energy_of_the_slab_eV": 1.15, "largest_move_of_an_atom_of_the_slab_Å": 2.99}}, "tests_of_the_method": {"The frozen removal energy in r²SCAN on a Γ-centred 3×3 mesh": {"eV": 6.07, "difference_eV": 0.0, "difference_%": 0.0}}, "structure": {"about": "In Å, with atoms counted from 0.", "cell": [[11.067, 0.0, 0.0], [0.0, 11.067, 0.0], [0.0, 0.0, 25.2]], "symbols": ["Si", "Si", "Ge", "Si", "Ge", "Si", "Ge", "Ge", "Ge", "Si", "Ge", "Si", "Si", "Si", "Ge", "Ge", "Si", "Ge", "Ge", "Si", "Ge", "Si", "Si", "Ge", "Si", "Ge", "Si", "Ge", "Si", "Ge", "Ge", "Si", "Ge", "Si", "Si", "Ge", "Si", "Ge", "Ge", "Si", "Ge", "Si", "Si", "Ge", "Ge", "Ge", "Si", "Si", "Si", "Ge", "Si", "Ge", "Si", "Ge", "Si", "Ge", "H", "H", "H", "H", "H", "H", "H", "H", "H", "H", "H", "H", "H", "H", "H", "H", "O", "H", "H", "O", "H", "H", "O", "H", "H", "O", "H", "H"], "positions": [[8.3, 5.533, 2.959], [0.0, 8.3, 2.959], [8.3, 0.0, 2.959], [0.0, 2.767, 2.959], [2.767, 5.533, 2.959], [5.533, 8.3, 2.959], [2.767, 0.0, 2.959], [5.533, 2.767, 2.959], [9.683, 4.15, 4.343], [1.383, 6.917, 4.343], [9.683, 9.683, 4.343], [1.383, 1.383, 4.343], [4.15, 4.15, 4.343], [6.917, 6.917, 4.343], [4.15, 9.683, 4.343], [6.917, 1.383, 4.343], [0.049, 5.52, 5.708], [2.754, 8.275, 5.749], [0.003, 0.042, 5.769], [2.721, 2.81, 5.677], [5.539, 5.529, 5.73], [8.255, 8.302, 5.692], [5.547, 11.051, 5.719], [8.334, 2.739, 5.794], [1.363, 4.132, 7.137], [4.164, 6.915, 7.231], [1.402, 9.698, 7.075], [4.116, 1.39, 7.0], [6.94, 4.161, 7.08], [9.662, 6.905, 7.004], [6.904, 9.67, 7.176], [9.719, 1.398, 7.24], [2.726, 5.49, 8.628], [5.539, 8.304, 8.652], [2.773, 11.053, 8.378], [5.534, 2.78, 8.397], [8.284, 5.538, 8.385], [11.05, 8.329, 8.396], [8.341, 11.062, 8.649], [0.038, 2.768, 8.585], [4.215, 4.086, 9.984], [6.984, 6.841, 9.858], [4.087, 9.763, 9.856], [6.833, 1.431, 9.962], [9.641, 4.228, 9.886], [1.292, 6.982, 9.958], [9.768, 9.618, 9.945], [1.454, 1.293, 9.826], [6.045, 5.098, 11.154], [8.798, 7.778, 11.143], [5.005, 0.425, 11.144], [7.767, 3.331, 11.188], [10.534, 6.034, 11.178], [2.258, 8.891, 11.145], [0.489, 10.616, 11.096], [3.262, 2.164, 11.162], [7.483, 4.721, 2.046], [9.133, 6.326, 2.044], [0.831, 9.102, 2.049], [10.237, 7.505, 2.044], [7.467, 10.225, 2.018], [9.121, 0.841, 2.006], [10.257, 1.954, 2.036], [0.807, 3.582, 2.037], [3.584, 6.371, 2.0], [1.93, 4.685, 2.029], [6.342, 9.119, 2.042], [4.724, 7.488, 2.036], [1.928, 10.234, 2.017], [3.598, 0.842, 2.015], [6.372, 3.599, 2.017], [4.704, 1.916, 2.021], [5.567, 5.543, 12.68], [6.11, 6.191, 13.145], [8.359, 8.136, 12.584], [5.363, 10.929, 12.665], [5.916, 0.417, 13.228], [8.173, 2.979, 12.639], [10.866, 5.504, 12.715], [0.342, 6.066, 13.281], [2.658, 8.541, 12.598], [0.002, 11.069, 12.617], [0.577, 0.601, 13.109], [2.816, 2.489, 12.61]], "held_atoms": [0, 1, 2, 3, 4, 5, 6, 7, 8, 9, 10, 11, 12, 13, 14, 15, 56, 57, 58, 59, 60, 61, 62, 63, 64, 65, 66, 67, 68, 69, 70, 71], "kicked_atoms": [55, 83], "direction_of_the_kick": [0, 0, 1], "moves_of_over_0.2_Å_by_the_end_of_the_trial_at_8.166_eV": {"Si 34": [0.13, 0.04, 0.2], "Ge 35": [-0.13, -0.05, 0.25], "Ge 40": [-0.5, -0.27, 0.26], "Si 42": [0.04, -0.15, 0.18], "Si 47": [0.04, 0.2, 0.01], "Si 48": [-0.16, -0.14, 0.07], "Si 50": [0.52, -0.67, 0.39], "Ge 55": [0.78, -0.44, 4.28], "O 72": [0.16, -0.08, 0.11], "H 73": [-1.12, -0.16, -0.1], "O 75": [1.24, -1.1, -0.39], "H 76": [1.32, -2.15, -1.49], "H 77": [-0.04, 0.18, 0.17], "H 80": [-0.15, 0.05, 0.16], "O 81": [0.18, 0.14, 0.1], "H 82": [0.26, 0.03, 0.12], "H 83": [2.26, -1.96, 0.01]}}, "run_times": ["r²SCAN relaxation in VASP (84 atoms): 767 s on 32 vCPUs (Intel Xeon).", "single point in VASP (r²SCAN), 6 runs (82 to 84 atoms): 78 to 804 s each on 32 vCPUs (AMD EPYC, Intel Xeon).", "single points of a free atom or molecule in VASP, in several spin states (r²SCAN), 2 runs (1 to 2 atoms): 32 to 44 s each on 16 vCPUs (AMD EPYC).", "a leg of a r²SCAN trajectory in VASP, 10 runs (84 atoms): 1,525 to 4,920 s each on 32 vCPUs (AMD EPYC, Intel Xeon).", "single points in VASP (r²SCAN, r²SCAN+rVV10, PBEsol, RPBE), 2 runs (82 to 84 atoms): 208 to 545 s each on 32 vCPUs (AMD EPYC).", "single points of a free atom or molecule in VASP, in several spin states (r²SCAN, r²SCAN+rVV10, PBEsol, RPBE) (2 atoms): 65 s on 16 vCPUs (Intel Xeon).", "r²SCAN single point in VASP, with Bader's charges by critic2 (84 atoms): 205 s on 32 vCPUs (AMD EPYC).", "single points in VASP (r²SCAN, HSE06), 2 runs (82 to 84 atoms): 1,173 to 5,028 s each on 32 vCPUs (AMD EPYC, Intel Xeon).", "single points of a free atom or molecule in VASP, in several spin states (r²SCAN, HSE06) (2 atoms): 78 s on 16 vCPUs (AMD EPYC)."]}